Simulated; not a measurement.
{"formula": "Y2Sc2Si2N", "space_group": "I4/mmm", "property": "optical response and colour of a metal", "method": {"name": "r²SCAN", "program": "dft", "known_error": "In our tests on 21 metals, its reflectance near 633 nm missed the measured one by 4 percentage points in the median, but by 19 to 28 in copper, TiN and AuAl₂, and in an earlier test by 38 in VN."}, "notes": ["The spectrum is that of independent particles, without local fields or spin–orbit coupling. The free electrons' damping isn't calculated, but taken as 0.1 eV. The transitions between bands are smeared by 0.1 eV, and their lifetimes, which would smooth peaks and dips, are left out.", "A reflectance is a flat surface's at normal incidence, and the colour is that of its mirror reflection in daylight. They and ε are means over polarisations. The film is free-standing and has that mean ε, and the sunlight is AM1.5G. The sphere is far smaller than the wavelength, and a value for a range is a mean over photon energy.", "These are the figures of the magnetic order that is given, and can change much with that order. The plasma energy and colour can be far off if the moments are false.", "The lowest plasmon is taken as the first energy at which ε₁ rises through zero with an ε₂ under 2, or under 5 if that zero is sharp. The strongest peak of energy loss can lie far higher. Over 8 eV ε₁ often grazes zero, so the plasmon can be many eV wide, and another zero could have counted. Its energy hasn't been tested against measurement."], "caution": "The crystal's structure or ground state is in some doubt; see the notes after the results.", "values": {"unscreened_plasma_energy_of_free_electrons_eV": 2.2, "least_unscreened_plasma_energy_over_polarisations_eV": 2.06, "polarisation_of_plasmon_and_onset": "none, as they are those of the mean ε", "lowest_plasmon_eV": 14.62, "interband_onset_eV": null, "reflectance_percent": {"450 nm": 37, "550 nm": 47, "633 nm": 48, "650 nm": 48}, "permittivity_at_633_nm": {"ε1": 5.6, "ε2": 18}, "interband_ε2": {"0.5 eV": 29, "0.75 eV": 20, "1 eV": 18, "1.25 eV": 14, "1.5 eV": 14, "2 eV": 17, "3 eV": 9.1, "5 eV": 8.0}, "colour_CIELAB": {"L*": 74, "a*": -2, "b*": 9, "C*": 9}, "sunlight_absorbed_by_an_opaque_piece_percent": 55, "daylight_through_a_10_nm_film_percent": 29, "width_of_hyperbolic_range_eV": 0.0, "absorption_of_a_small_sphere_in_water_um2_per_um3": {"400 to 700 nm": 17, "700 to 1350 nm": 5.7}, "mean_interband_ε2_from_800_to_2500_nm": 18}, "structure": {"cell": {"a": 4.279, "c": 15.11}, "sites": [["Y", "4e", 0, 0, 0.1678], ["Sc", "4c", 0, 0.5, 0], ["Si", "4e", 0, 0, 0.3677], ["N", "2a", 0, 0, 0]], "relaxed_in": "r²SCAN", "starting_structure": "a guess, made by putting other elements into another crystal's structure, and relaxing or resizing it with learned potentials"}, "ground_state": {"method": "r²SCAN", "program": "dft", "energy_above_hull_meV_per_atom": 0, "magnetic_order": "ferromagnetic", "kind_of_order_is_decided_in_this_method": false}, "notes_on_the_results": {"notes": ["The free electrons' plasma energy is 2.20 eV (2.3 across c and 2.1 along c). The mean ε₁ first rises through zero at 0.58 eV, but with an ε₂ of 28 that is too damped to count as a plasmon. The lowest zero that is sharp, or has little loss, is the plasmon at 14.62 eV.", "Up to 8 eV, the mean ε₂ of the transitions between bands has local peaks of 18 at 1.9 eV and 8.4 at 6.6 eV. It is already over 1 at 0.3 eV, the lowest energy that is looked at, so no onset is given. A clear window, in which it stays under 1 just above the plasmon, is looked for only where the plasmon lies under 5 eV.", "At 633 nm, depending on the polarisation, it reflects 47% across c and 49% along c, a contrast of 2 points.", "The absorption of a small sphere of it in water has no strong, clear peak between 0.5 and 5 eV, but rises to 52 μm² per μm³ by 5 eV. The sphere's plasmon needs ε₁ near −3.5 and a small ε₂.", "From 4.88 eV to 5.28 eV, ε₁ is negative for one polarisation and positive for another, and that is the widest of several such stretches. But to count as hyperbolic it has to be larger in size than ε₂ in both, and no such range is 0.05 eV wide. Within that stretch it comes nearest at 5.16 eV, where ε is −0.97 + 7.4i across c and 1.3 + 8.8i along c.", "The remaining notes are on the crystal's structure and ground state.", "The magnetic order is undecided, since the lowest states are too close to rank with confidence. DFT often gives a metal weak moments that the real one lacks, so this one's may not be real."]}, "run_times": {"this_property": ["r²SCAN single point with independent-particle optics (7 atoms, 800 k-points, 61 empty bands, spin-polarised): 37 min on 4 vCPUs (AMD EPYC)."]}}